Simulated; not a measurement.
{"formula": "PdSe2O5", "space_group": "C2/c", "property": "effective masses", "method": {"name": "r²SCAN+rVV10 without spin–orbit coupling or phonons, as the bare bands' conductivity masses, averaged over each edge's carriers at 300 K", "program": "The DFT code and BoltzTraP2 26.3.1", "known_error": "We have no test on the edges of a gap that may lie between d levels, whose masses depend strongly on the functional."}, "notes": ["A carrier's mass is the harmonic mean over directions.", "The distance to the next band is the least at one k-point, among the states within 0.1 eV of the edge.", "Values are capped at 50 mₑ. A heavier mass is only rough, and the interpolation's noise can make it far too light.", "Coordinates of k are in the reciprocal axes of the conventional cell.", "The remaining notes are on the crystal's structure and ground state.", "In our tests on compounds of Rh, Ir, Pd, Pt or Au with oxygen or a halogen, the gap in r²SCAN+rVV10 was typically 30 to 50% narrower than HSE06's, which may itself be too wide."], "caution": "Some of these results are doubtful; see the notes after them.", "structure": {"cell": {"a": 12.172, "b": 5.598, "c": 7.065, "beta": 107.59}, "sites": [["Pd", "4a", 0, 0, 0], ["Se", "8f", 0.1397, 0.4115, 0.3208], ["O", "4e", 0, 0.5508, 0.25], ["O", "8f", 0.1296, 0.2299, 0.1266], ["O", "8f", 0.1293, 0.2313, 0.5076]], "relaxed_in": "r²SCAN+rVV10", "starting_structure": "a measured one from the Crystallography Open Database"}, "values": {"electron_mass_mₑ": 2.3, "electron_masses_by_direction_mₑ": {"along c": 1.5, "along b": 1.6, "normal to the bc plane": "over 50"}, "electron_density_of_states_mass_mₑ": 4.7, "effective_density_of_conduction_states_at_300_K_per_cm3": 2.5e+20, "conduction_bottom_at": "near k = (0.09, 0.49, 0)", "distance_to_the_next_conduction_band_eV": 0.83, "hole_mass_mₑ": 2.5, "hole_masses_by_direction_mₑ": {"along c": 0.92, "along b": 10, "normal to the bc plane": "over 50"}, "hole_density_of_states_mass_mₑ": 7.0, "effective_density_of_valence_states_at_300_K_per_cm3": 4.6e+20, "valence_top_at": "zone-boundary point k = (0.5, 0.5, 0)", "distance_to_the_next_valence_band_eV": 0.27}, "ground_state": {"method": "r²SCAN+rVV10", "program": "dft", "energy_above_hull_meV_per_atom": 0, "magnetic_order": "none"}, "notes_on_the_results": {"notes": ["Electrons, whose edge lies at a point near k = (0.09, 0.49, 0): 1.54 mₑ along c, 1.59 along b and 80 normal to the bc plane, with a harmonic mean of 2.32. Their density-of-states mass, with all bands and valleys, is 4.66 mₑ. At the edge's own wavevector, the next band lies 1.14 eV higher. Among the states within 0.1 eV of the edge, that vertical distance falls to about 0.83 eV.", "The valence band comes within 0.02 eV of its top at a point near k = (0.09, 0.49, 0) too.", "Holes, whose edge lies at the zone-boundary point k = (0.5, 0.5, 0): 0.92 mₑ along c, 10.4 along b and 260 normal to the bc plane, with a harmonic mean of 2.52. Their band comes within 0.02 eV of that edge at a point near k = (0.09, 0.49, 0), where the gap counts as direct. Their density-of-states mass, with all bands and valleys, is 6.99 mₑ. At the edge's own wavevector, the next band lies 0.34 eV lower. Among the states within 0.1 eV of the edge, that vertical distance falls to about 0.27 eV.", "The gap of these bands, 1.24 eV, is well under HSE06's with spin–orbit coupling, 2.84, so their edges may be other states than the real ones, or have other shapes."]}, "run_times": {"this_property": ["r²SCAN+rVV10 single point with band energies, 5 runs (16 atoms, 48 k-points): from 15 s (bands at 72 k-points) to 40 s (bands at 320 k-points) on 16 vCPUs (AMD EPYC), summing to 2.5 min.", "r²SCAN+rVV10 single point with band energies (16 atoms, 48 k-points, bands at 2 k-points): 20 s on 4 vCPUs (Intel Xeon).", "BoltzTraP2, band interpolation and Boltzmann transport (16 atoms, 5 bands, 589 irreducible k-points): 6 s on 4 vCPUs (Intel Xeon).", "Together these used 41 vCPU-minutes."]}}